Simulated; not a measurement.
{"formula": "OsGa3", "space_group": "P4_2/mnm", "property": "point defect", "of": {"defect": "C on Ga's site", "site": ["Ga", "4c", 0, 0.5, 0]}, "method": {"name": "HSE06 supercell at one k-point, with the atoms held where r²SCAN left them after a search in PBEsol, and corrected for its size", "program": "VASP 6.6.1, with our DFT code for the band gap and the permittivities, and pydefect 0.10.1 for the correction"}, "notes": ["Charges from +1 to −1 were calculated, in a supercell of 64 atoms whose images lie 11.4 Å apart. There, at one mean-value k-point, away from Γ, VASP relaxed eleven defect structures with PBEsol, and then, with r²SCAN, the best at each charge that the defect held. A relaxation stops, often at its first step in the second functional, once it is predicted to gain under 4 meV more in the first or 8 meV in the second, and that gain is counted. One that runs out of steps may have up to 50 meV left. The size correction (after Kumagai and Oba) uses a static permittivity of 27 to 31 by axis. Of two sites it is on the one that is lowest at a charge of +1, by 1.25 eV in PBEsol. Its other charges were started only there, and on another site its levels may differ.", "Only the nearest neighbours are listed, so longer bonds may be left out.", "A shallow level's depth isn't the hybrid's own, since the model takes its mass and permittivity from the study in r²SCAN.", "The remaining notes are on the crystal's structure and ground state.", "In an intermetallic compound, boride, carbide or silicide of a transition metal, the gap in r²SCAN can be too wide as well as too narrow."], "caution": "Some of these results are doubtful; see the notes after them.", "values": {"host_band_gap_eV": 1.15, "stable_charges": [1, 0], "transition_levels": [{"charges": "+1/0", "above_valence_band_eV": 1.14, "below_conduction_band_eV": 0.01, "kind": "shallow donor"}]}, "structure": {"cell": {"a": 6.483, "c": 6.788}, "sites": [["Os", "4f", 0.161, 0.161, 0], ["Ga", "4c", 0, 0.5, 0], ["Ga", "8j", 0.3456, 0.3456, 0.266]], "relaxed_in": "r²SCAN", "starting_structure": "a calculated one from the Materials Project"}, "ground_state": {"method": "r²SCAN", "program": "our DFT code", "energy_above_hull_meV_per_atom": 0, "magnetic_order": "none"}, "notes_on_the_results": {"notes": ["VASP then ran HSE06 on two of the defect's structures and on the perfect cell, with the atoms held. Those are the states that were stable in r²SCAN or might become so, and the hybrid hasn't tested any other charge. The valence-band top is the perfect cell's highest level, moved by r²SCAN's step from its k-point to the true top, and the gap of 1.1 eV is HSE06's by our DFT code. These values leave out spin–orbit coupling, which hardly changes the ground state's gap.", "As the Fermi level rises through the gap, the defect's charge goes from +1 to 0. (+1/0) is shallow: no deeper state of its electron was found, and a hydrogen-like model with a calculated band mass of 0.6 free-electron masses binds it by roughly 0.01 eV. No negative state was found to be stable in the gap.", "Counting from the valence-band top, the study from r²SCAN's energies, in the same gap, has (+1/0) shallow, about 0.01 eV from the conduction-band bottom by a hydrogen-like model.", "At a charge of +1, it has 2 Os at 1.95 Å and 4 Ga at 2.91 Å, where Ga had 2 Os at 2.43 Å and 4 Ga at 2.92 Å.", "In HSE06 some of the charge is in a band at a charge of 0, so that state is left out.", "This method can miss carriers that trap themselves on low-spin Co in its oxides, so it may miss one on Os here, and a shallow level may in truth be deep. At a charge of −1 the extra electrons spread widely from each of the search's usual starting structures that settled in PBEsol, whose conduction band lies too low. A DX centre isn't ruled out.", "These further numbers aren't settled. A state at a charge of 0 isn't counted, since some of the charge is in a band. If it is counted, then by HSE06's own states, at +1 and 0, (+1/0) lies 0.10 eV inside the conduction band. The energy of so spread an electron depends on the cell. At its one k-point, the perfect crystal's lowest empty level lies 0.42 eV above the conduction-band bottom, and the electron gains up to 0.11 eV by exchange with itself."], "on_the_method": {"known_error": "Twenty donors' levels were 0.13 eV from measured ones on average, but the eight deeper than 0.1 eV were 0.3 off and the worst 1.2."}}, "run_times": {"this_property": ["Our DFT code, r²SCAN single point (16 atoms, 36 k-points): 8 s on 4 vCPUs (AMD EPYC).", "Our DFT code, HSE06 single point with band energies (16 atoms, 54 k-points, bands at 4 k-points): 3.7 min on 16 vCPUs (Intel Xeon).", "Our DFT code, r²SCAN single point with band energies (16 atoms, 5×5×5 k-mesh, bands at 4 k-points): 21 s on 4 vCPUs (Intel Xeon).", "Our DFT code, r²SCAN DFPT Γ-point phonons, permittivity and Born charges with their ground state (16 atoms, 5×5×5 k-mesh, further k-points of its own for the field's response): 2.9 min on 16 vCPUs (Intel Xeon).", "pydefect, finite-size charge corrections, 11 runs: 2 s each on 4 vCPUs (AMD EPYC), summing to 22 s.", "Its runs, timed or not, include those on the perfect crystal, and the semilocal search for the defect's structures."]}}